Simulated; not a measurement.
{"formula": "CaAu2GaAl", "space_group": "P4/nmm", "property": "plasma frequency and Fermi velocity", "method": {"name": "r²SCAN", "program": "The DFT code and BoltzTraP2 26.3.1", "known_error": "In our tests on 28 metals, its plasma frequencies missed the measured ones by 13% in the median and were mostly too high, most of all in the magnets Fe and FeSn, at 1.7 and 2.6 times the measured."}, "notes": ["BoltzTraP2 interpolated the bands from 654 irreducible k-points. The sums over the Fermi surface are at 300 K, without spin–orbit coupling. The plasma frequency is Drude's, unscreened. All electrons are taken to have one mean free path λ, which isn't calculated. Correlations that make electrons heavier are left out."], "structure": {"origin_choice": 2, "cell": {"a": 4.342, "c": 10.697}, "sites": [["Ca", "2c", 0.25, 0.25, 0.2455], ["Au", "2a", 0.75, 0.25, 0], ["Au", "2c", 0.25, 0.25, 0.6309], ["Ga", "2c", 0.25, 0.25, 0.8672], ["Al", "2b", 0.75, 0.25, 0.5]], "relaxed_in": "r²SCAN", "starting_structure": "a calculated one from the Open Quantum Materials Database"}, "values": {"plasma_frequency_eV": 5.35, "rms_fermi_velocity_1e5_m_per_s": 7.6, "resistivity_times_mean_free_path_1e-16_ohm_m2": 13.5, "lowest_plasma_frequency_eV": 3.38, "highest_plasma_frequency_eV": 6.1, "resistivity_times_mean_free_path_along_best_axis_1e-16_ohm_m2": 10.3, "resistivity_times_mean_free_path_along_worst_axis_1e-16_ohm_m2": 35.2}, "ground_state": {"method": "r²SCAN", "program": "dft", "energy_above_hull_meV_per_atom": 0, "magnetic_order": "none"}, "notes_on_the_results": {"notes": ["The plasma frequency is 6.10 eV in the ab plane and 3.38 along c, with a root mean square of 5.35. On their own k-mesh, these sums have 0.38 states per eV and atom at the Fermi level.", "The resistivity times λ is 10.3 × 10⁻¹⁶ Ω m² in the ab plane and 35.2 along c, with a harmonic mean of 13.5."]}, "run_times": {"this_property": ["r²SCAN single point with band energies (10 atoms, 256 k-points, bands at 50 k-points): 19 s on 4 vCPUs (AMD EPYC).", "r²SCAN single point with band energies, 6 runs (10 atoms, 256 k-points): from 11 s (bands at 105 k-points) to 20 s (bands at 654 k-points) on 16 vCPUs (AMD EPYC), summing to 82 s.", "BoltzTraP2, band interpolation and Boltzmann transport, 4 runs (10 atoms): from 9 s (7 bands, 50 irreducible k-points) to 11 s (8 bands, 105 irreducible k-points) on 4 vCPUs (Intel Xeon), summing to 39 s.", "Together these used 26 vCPU-minutes."]}}